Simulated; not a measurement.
{"formula": "Sr2CoPdO6", "space_group": "P-1", "property": "effective masses", "method": {"name": "r²SCAN+U without spin–orbit coupling or phonons, as the bare bands' conductivity masses, averaged over each edge's carriers at 300 K", "program": "The DFT code and BoltzTraP2 26.3.1"}, "notes": ["A carrier's mass is the harmonic mean over directions.", "The distance to the next band is the least at one k-point, among the states within 0.1 eV of the edge.", "The moments are held in their order, which a real crystal may have lost at 300 K. Another order, even of nearly the same energy, can halve or double a heavy mass.", "These masses can depend strongly on the U, and with the same U two codes differed by a quarter in one of our tests. Real carriers in such a crystal may hop as small polarons, which are left out.", "The remaining notes are on the crystal's structure and ground state.", "In our tests on oxides, the gap in r²SCAN with a U missed measured ones by 0.5 eV on average, and was about as often too wide as too narrow.", "r²SCAN+U can choose the wrong magnetic order, or give one to a crystal that really has none.", "With a U, an order of the d orbitals can distort a crystal far more than it really does."], "caution": "Some of these results are doubtful; see the notes after them.", "structure": {"cell": {"a": 5.487, "b": 5.543, "c": 9.724, "alpha": 77.01, "beta": 74.43, "gamma": 60.74}, "sites": [["Sr", "2i", 0.1356, 0.1163, 0.6204], ["Sr", "2i", 0.2642, 0.3095, 0.1443], ["Co", "1a", 0, 0, 0], ["Co", "1h", 0.5, 0.5, 0.5], ["Pd", "2i", 0.429, 0.3733, 0.7729], ["O", "2i", 0.1554, 0.5835, 0.6394], ["O", "2i", 0.2156, 0.6227, 0.923], ["O", "2i", 0.2211, 0.8669, 0.1413], ["O", "2i", 0.268, 0.1105, 0.8598], ["O", "2i", 0.367, 0.8511, 0.3999], ["O", "2i", 0.3883, 0.4021, 0.3629]], "relaxed_in": "r²SCAN+U (U = 2.3 eV on Co)", "starting_structure": "a calculated one from the Alexandria database"}, "values": {"electron_mass_mₑ": 7.7, "electron_masses_by_direction_mₑ": {"at 14° from [1−10]": 3.6, "at 19° from [110]": 13, "at 10° from c": 31}, "electron_density_of_states_mass_mₑ": 8.1, "effective_density_of_conduction_states_at_300_K_per_cm3": 5.8e+20, "distance_to_the_next_conduction_band_of_its_spin_eV": 0.83, "hole_mass_mₑ": 8.4, "hole_masses_by_direction_mₑ": {"at 7° from a": 4.4, "at 10° from the normal to the ac plane": 11, "normal to the ab plane": 26}, "hole_density_of_states_mass_mₑ": 6.2, "effective_density_of_valence_states_at_300_K_per_cm3": 3.9e+20, "distance_to_the_next_valence_band_of_its_spin_eV": 0.01}, "ground_state": {"method": "r²SCAN+U", "program": "dft", "energy_above_hull_meV_per_atom": 25, "magnetic_order": "antiferromagnetic"}, "notes_on_the_results": {"notes": ["The gap of these bands, 0.22 eV, is well under HSE06's, 0.79, but HSE06 can overstate the gaps of such compounds, so either may be the nearer.", "The real crystal may be a metal, without these band edges.", "The magnetic cell is twice as large as the crystal's primitive cell. That folds the bands, so the next band can be the same one, brought from another wavevector.", "The remaining notes are on the crystal's structure and ground state.", "The crystal's relaxation began in space group R-3m with 20 atoms in the primitive cell, and didn't keep that symmetry."], "on_the_method": {"known_error": "We have no test on magnets or on bands as narrow as its electrons' and holes', whose masses depend strongly on the functional and the U, and whose real carriers often hop as small polarons."}}, "run_times": {"this_property": ["r²SCAN+U single point with band energies, 7 runs (40 atoms, 240 k-points, spin-polarised): from 98 s (bands at 1 k-point) to 5.0 min (bands at 160 k-points) on 16 vCPUs (AMD EPYC), summing to 25 min.", "BoltzTraP2, band interpolation and Boltzmann transport (40 atoms, 20 bands, 321 irreducible k-points): 6 s on 4 vCPUs (AMD EPYC).", "Together these used 6.8 vCPU-hours."]}}